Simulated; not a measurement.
{"formula": "BaAgAu4Sn2", "space_group": "R-3m", "property": "orbital make-up of the electronic states", "method": {"name": "r²SCAN, with Löwdin's projections of the states", "program": "our DFT code", "known_error": "In our tests on 61 crystals, our DFT code and VASP agreed within 0.05 eV on a centre and 1 point on a share nine times in ten, but another choice of orbitals often changes a share by 10 to 60% of itself, and typically moves a centre by 0.1 eV, or by 0.3 for an early metal's d and 0.7 for a metal's p."}, "notes": ["Our DFT code projects the states on free atoms' orbitals, made orthogonal by Löwdin's method, and our own script averages over energy, so counts and shares are approximate.", "A shell's centre is the mean energy of the middle 80% of its filled states, over all its element's atoms, and its marks are the means around their 10% and 90% points. Its count includes its share of the bonds, so a formally empty shell has one too.", "Energies are from the Fermi level, and states are counted down to −12 eV, or −17 for Ba 5p, Sn 5s and Sn 5p. A shell may have gaps between its marks, so its centre is a mean and needn't be a level. Weight in a distant band can pull a mark far out, and the centre too.", "Densities of states are of both spins, and are converged to about 5%, except beside narrow peaks and in dips. Those at the Fermi level are averaged over about 0.1 eV, so beside a steep edge they take in its tail.", "The rest of the states lies in shells that aren't named, such as most elements' outer s, or in no orbital, as between the atoms. Most metals' empty p shells aren't projected on, so their neighbours' counts and shares take in part of that weight.", "The empty d shell of Ba is projected on for the shares, and not for the counts.", "The d shell of Ba is wide enough to take in part of the neighbours' states, so its weight at the Fermi level can be too high.", "These states are calculated without spin–orbit coupling, which would split Au 5d, Ba 5p and Sn 5p."], "values": {"filled_shells": {"Ba 5p": {"electrons_per_atom": 6.0, "centre_eV": -13.66, "lower_mark_eV": -13.8, "upper_mark_eV": -13.5}, "Ag 4d": {"electrons_per_atom": 9.9, "centre_eV": -4.69, "lower_mark_eV": -6.2, "upper_mark_eV": -3.1}, "Au 5d": {"electrons_per_atom": 9.7, "centre_eV": -4.51, "lower_mark_eV": -5.9, "upper_mark_eV": -3.2}, "Sn 5s": {"electrons_per_atom": 1.7, "centre_eV": -7.17, "lower_mark_eV": -9.3, "upper_mark_eV": -1.5}, "Sn 5p": {"electrons_per_atom": 3.0, "centre_eV": -3.26, "lower_mark_eV": -6.3, "upper_mark_eV": -0.5}}, "states_at_the_fermi_level_per_eV_per_atom": 0.24, "mean_states_per_eV_per_atom_in_ranges_from_the_fermi_level": {"−1.5 to 0 eV": 0.39, "−0.3 to 0 eV": 0.31, "0 to 0.3 eV": 0.25, "0 to 1.5 eV": 0.33}, "shares_at_the_fermi_level_percent": {"Sn 5p": 39, "Ba 5d": 12, "Au 5d": 12, "Sn 5s": 8, "Ag 4d": 2, "the rest": 27}, "states_at_the_fermi_level_per_eV_per_atom_of_its_element": {"Ba 5d": 0.24, "Ag 4d": 0.035, "Au 5d": 0.06, "Sn 5s": 0.073, "Sn 5p": 0.38}}, "structure": {"cell": {"a": 4.689, "c": 29.827}, "sites": [["Ba", "3a", 0, 0, 0], ["Ag", "3b", 0, 0, 0.5], ["Au", "6c", 0, 0, 0.1405], ["Au", "6c", 0, 0, 0.4031], ["Sn", "6c", 0, 0, 0.2389]], "relaxed_in": "r²SCAN", "starting_structure": "a calculated one from the Alexandria database"}, "ground_state": {"method": "r²SCAN", "program": "our DFT code", "energy_above_hull_meV_per_atom": 86, "magnetic_order": "none"}, "notes_on_the_results": {"notes": ["Within 1.5 eV of the Fermi level the density of states, per eV and atom and averaged over about 0.1 eV, is highest (0.54) at +1.20 eV. Within 1.5 eV of the Fermi level it is lowest (0.23) at +0.10 eV."]}, "run_times": {"this_property": ["Our DFT code, r²SCAN single point with density of states, 2 runs (8 atoms, 9×9×9 k-mesh, 16×16×16 k-mesh for the density of states): 31 s each on 16 vCPUs (AMD EPYC).", "Of these, the runs added for the analysis of the shells (methods run: r²SCAN) used 8.3 vCPU-minutes.", "Of these, the runs added for the analysis of the Fermi level (methods run: r²SCAN) used 8.3 vCPU-minutes.", "A calculation may also rest on runs that weren't added for it."]}}